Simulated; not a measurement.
{"formula": "BiNiO(AsO4)", "space_group": "P-1", "property": "refractive index and optical absorption", "method": {"name": "r²SCAN+U by independent particles, moved to HSE06's gap, without excitons, local fields, phonons or spin–orbit coupling", "program": "dft", "known_error": "We have no test on magnets, and in our tests on 54 other crystals with direct gaps over 1.2 eV, it missed the refractive index measured below the gap by 3% on average."}, "notes": ["In a magnet one shift for all transitions is crude, and those within an ion's own shell, which colour many such crystals, are missing. If p, d or f levels of Bi form a band edge, spin–orbit coupling mixes them, which can brighten a weak or forbidden transition, though not one that parity forbids, and can shrink the spread between polarisations.", "Spin–orbit coupling, which is left out, narrows the band gap by an estimated 0.22 eV, and may move the onsets by as much.", "The onsets share the error of HSE06's gap. In our tests on 44 magnetic insulators of 3d metals, HSE06 missed the measured gap, mostly an edge of absorption, by 0.7 eV on average, and was usually too wide.", "The remaining notes are on the crystal's structure and ground state.", "In our tests on oxides of divalent Mn or Ni, the gap in r²SCAN with a U was mostly too narrow, by up to 1.8 eV.", "With spin–orbit coupling a gap in r²SCAN+U is usually too narrow, so it needn't be nearer the real one than the gap without.", "r²SCAN+U can choose the wrong magnetic order, or give one to a crystal that really has none."], "caution": "The crystal's structure or ground state is in some doubt; see the notes after the results.", "structure": {"cell": {"a": 5.249, "b": 6.73, "c": 6.842, "alpha": 111.31, "beta": 107.18, "gamma": 95.77}, "sites": [["Bi", "2i", 0.0948, 0.2656, 0.0345], ["Ni", "2i", 0.3323, 0.8647, 0.7379], ["As", "2i", 0.3419, 0.3127, 0.6109], ["O", "2i", 0.0826, 0.2754, 0.3745], ["O", "2i", 0.2326, 0.1515, 0.7255], ["O", "2i", 0.2691, -0.0013, 0.0475], ["O", "2i", 0.3675, 0.7383, 0.4299], ["O", "2i", 0.4159, 0.5817, 0.7967]], "relaxed_in": "r²SCAN+U (U = 2.4 eV on Ni)", "starting_structure": "a measured one from the Crystallography Open Database"}, "values": {"refractive_index_at_long_wavelengths": 2.05, "electronic_permittivity": 4.19, "refractive_index_at_589_nm": 2.1, "refractive_index_at_589_nm_by_polarisation": {"nearly perpendicular to the ab plane": 2.07, "at 38° from b": 2.1, "at 43° from a": 2.14}, "birefringence_at_long_wavelengths": 0.064, "birefringence_at_589_nm": 0.07, "abbe_number": 27, "onset_of_direct_absorption_at_1_per_μm_eV": 4.53, "onset_above_band_gap_eV": 0.13, "onset_of_direct_absorption_at_10_per_μm_eV": 4.92, "direct_absorption_at_589_nm_per_μm": 0, "efficiency_of_an_ideal_solar_cell_0.5_μm_thick_by_direct_absorption_percent": 0.0}, "ground_state": {"method": "r²SCAN+U", "program": "dft", "energy_above_hull_meV_per_atom": 0, "magnetic_order": "antiferromagnetic"}, "notes_on_the_results": {"notes": ["Every transition is moved up by 0.79 eV, which makes the least direct gap 4.40 eV, as in HSE06. That is also its band gap.", "The transition across r²SCAN+U's least direct gap is forbidden or nearly so: its Kane energy 2|p|²/m is under 0.01 eV. The first transition at that point whose mean Kane energy is 1 eV or more lies 1.15 eV higher.", "Some polarisation reaches 1 per μm at 4.51 eV, and at 4.66 eV all of them do, a spread of 0.16 eV.", "Up to 11 eV, the mean ε₂, smoothed, has a peak of 5.6 at 6.5 eV.", "The remaining notes are on the crystal's structure and ground state.", "The ground state's band edges weren't searched for again with spin–orbit coupling, so its gap with that may be too wide."]}, "run_times": {"this_property": ["HSE06 single point with band energies (32 atoms, 18 k-points, bands at 5 k-points, spin-polarised): 14 min on 16 vCPUs (AMD EPYC).", "r²SCAN+U single point with independent-particle optics, 2 runs (32 atoms, 105 k-points, spin-polarised): 2.1 min (1 k-point for the optics, 74 empty bands) and 86 min (112 empty bands) on 16 vCPUs.", "Together these used 27 vCPU-hours."]}}